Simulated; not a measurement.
{"formula": "DyNiSb", "space_group": "F-43m", "property": "relaxed structure and ground state", "method": {"name": "r²SCAN+rVV10", "program": "our DFT code", "spin_orbit_shift_from": {"band gap": "r²SCAN+SOC in VASP"}, "in_general": "The crystal is relaxed with density functional theory in our DFT code, a plane-wave PAW code, using r²SCAN+rVV10, with spin. That is r²SCAN, a meta-GGA functional, with the nonlocal rVV10 term for dispersion forces. DFT starts from a learned potential's guess (PET-MAD or PET-OMat) where that lies near the starting structure, and from the starting structure too where the guess goes far. A few collinear magnetic orders are tried wherever a moment survives, and the relaxation keeps the starting symmetry unless such an order lowers it. All this is at 0 K, for perfectly ordered crystals, without zero-point energy, spin–orbit coupling or a Hubbard U.", "caveats": ["Holding 4f in the core leaves false steps in formation energy. Beyond La's own error against measurement, our sesquioxides in plain r²SCAN are bound too weakly by 0.4 eV for each Pr, 0.25 for Nd and 0.1 for Sm, and too strongly by up to 0.1 for Tb to Er and 0.2 for Tm.", "The steps are smaller in alloys. The energy above competing phases mostly cancels these steps. A frozen 4f shell overstates the lanthanides' contraction. In our r²SCAN tests against measured cells, insulators' volumes were typically 2% too large with Pr or Nd and 1 to 2% too small with Dy to Tm, against 0.5% too large with Y, La or Lu.", "Our PAW files hold the 4f electrons of Dy in the core, as those of a trivalent ion, so its 4f moments and levels are left out unless a method treats that shell by name."]}, "notes": ["Dy is calculated as trivalent, with its 4f electrons held in the core, so their moment and levels are left out. Its PAW file is pslibrary's, regenerated by Quantum ESPRESSO 7.5's atomic code with an added f projector that was set by agreement with VASP.", "Holding 4f in the core leaves false steps in formation energy. Beyond La's own error against measurement, our sesquioxides in plain r²SCAN are bound too weakly by 0.4 eV for each Pr, 0.25 for Nd and 0.1 for Sm, and too strongly by up to 0.1 for Tb to Er and 0.2 for Tm. Gd's and Lu's, with 4f in the valence, are 0.15 and 0.2 too weak on that scale. The steps are smaller in alloys. The energy above competing phases mostly cancels these steps. A frozen 4f shell overstates the lanthanides' contraction. In our r²SCAN tests against measured cells, insulators' volumes were typically 2% too large with Pr or Nd and 1 to 2% too small with Dy to Tm, against 0.5% too large with Y, La or Lu."], "structure": {"cell": {"a": 6.282}, "sites": [["Dy", "4a", 0, 0, 0], ["Ni", "4c", 0.25, 0.25, 0.25], ["Sb", "4b", 0.5, 0.5, 0.5]], "relaxed_in": "r²SCAN+rVV10", "starting_structure": "a measured one from the Crystallography Open Database", "before_relaxation": {"space_group": "F-43m", "cell": {"a": 6.308}, "sites": [["Dy", "4a", 0, 0, 0], ["Ni", "4c", 0.25, 0.25, 0.25], ["Sb", "4b", 0.5, 0.5, 0.5]]}}, "values": {"volume_Å3_per_atom": 20.66, "density_g_per_cm3": 9.19, "band_gap_eV": 0.42, "least_direct_gap_eV": 1.35, "band_gap_with_spin_orbit_eV": 0.4, "magnetic_order_without_4f_moments": "none"}, "measured": ["Measured at an unlisted temperature: a = 6.308 Å (Proc. Rare Earth Res. Conf., 11th 2, 642, 1974; COD 1524279). The relaxed volume is 1.2% smaller."], "notes_on_the_results": {"notes": ["Relaxed DyNiSb: space group F-43m, 3 atoms in the primitive cell, 20.66 Å³ per atom, 9.19 g/cm³", "Neighbours: Dy has 4 Ni at 2.72 Å and 6 Sb at 3.14 Å. Ni has 4 Dy at 2.72 Å and 4 Sb at 2.72 Å. Sb has 4 Ni at 2.72 Å and 6 Dy at 3.14 Å.", "Formation energy: −1.029 eV per atom, from hcp Dy (space group P6_3/mmc), ferromagnetic fcc Ni (space group Fm-3m) and rhombohedral Sb (space group R-3m).", "Magnetism: no moments survive from a start with parallel spins. Dy's 4f moment is left out, since its 4f electrons are held in the core.", "Band gap (r²SCAN+rVV10): 0.42 eV, indirect, from Γ to X. The least direct gap is 1.35 eV, at a point near k = (0.17, 0.06, 0). Here k is in the reciprocal axes of the conventional cell.", "Band gap in VASP's r²SCAN, with spin–orbit coupling: 0.41 eV, against 0.43 eV without it. The same change would take the gap in our DFT code's r²SCAN+rVV10 to 0.40 eV, and its least direct gap to 1.27.", "In VASP's r²SCAN the coupling raises the formation energy by 0.004 eV per atom, which would take the value in our DFT code's r²SCAN+rVV10 to −1.025."]}, "run_times": {"this_calculation": ["Our DFT code, r²SCAN+rVV10 single point, 3 runs (3 atoms): from 4 s (5×5×5 k-mesh, spin-polarised) to 4 s (9×9×9 k-mesh) on 4 vCPUs (AMD EPYC), summing to 12 s.", "Our DFT code, r²SCAN+rVV10 relaxation (3 atoms, 7×7×7 k-mesh, 5 steps): 5 s on 4 vCPUs (AMD EPYC).", "Our DFT code, r²SCAN+rVV10 single point with band energies, 3 runs (3 atoms, 7×7×7 k-mesh): from 3 s (bands at 11 k-points) to 8 s (bands at 73 k-points) on 4 vCPUs, summing to 14 s."]}}